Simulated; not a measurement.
{"compound": "In2(C10H22N2O2)(iPr)4", "formula": "C22H50In2N2O2", "g_per_mol": 604.3, "ligands_with_charges_guessed_from_their_bond_lengths": {"C10H22N2O2": "CC(C)(C)N([O-])CCN([O-])C(C)(C)C, bound by 2 N and 2 O to 2 metal atoms in the start", "iPr": "C[CH-]C, bound by 1 C in the start"}, "crystal": "This packing is hypothetical. The start is the measured structure of Ga2(C10H22N2O2)(iPr)4 (at 163 K, Bösing et al., 2008, doi:10.1039/b718268f; COD 7003670), with its Ga replaced by In. A real crystal of the compound, if there is one, may pack or join in another way, which would probably make it less volatile. As it's used here, it's in P2_1/c and is made of molecules, with 4 C22H50In2N2O2 in a primitive cell.", "method": "Plane-wave PAW DFT in VASP 6.6.1, at 520 eV, without spin–orbit coupling. rev-vdW-DF2 relaxed the crystal, with its cell and in its starting symmetry unless a mode at Γ proved clearly unstable, and the free molecule. r²SCAN-D4, r²SCAN+rVV10 and, in all but the dearest crystals, PBE0-D4 are single points on those structures. The compound is taken to stay this crystal and to evaporate whole: melting, other crystal forms, the loss of a ligand and decomposition weren't calculated, so a value doesn't show that it can be sublimed. Each molecule is in a cube that keeps it over 9 Å from its images, with a dipole correction. The crystal's k-mesh is 2×1×1 for its energies, in a primitive cell of 9.5×14.5×20.7 Å, and repeats over at least 10.5 Å for its relaxation. PBE0's exact exchange is cut off at 7 Å in both phases. No larger or smaller molecule was tried in the vapour. Its vibrations weren't calculated, so it has no vapour pressure, and the crystal's stability is untested.", "known_errors": ["In a check against measurements, rev-vdW-DF2 met our marks for enthalpies and temperatures, but missed our mark for changes between like compounds. They're mostly halides, carbonyls, cyclopentadienyls and β-diketonates, with no amide or alkoxide. Some vibrations, single points and gases' shapes were redone after its first scores.", "On 69 measured crystals the enthalpy's mean error was 13% in rev-vdW-DF2, 13% in r²SCAN-D4, 19% in r²SCAN+rVV10 and 11% in PBE0-D4, with biases of +8%, +3%, +17% and +3%. Part of that is the measurements', as two of one compound differ by 13% on average, in the 39 that have several. In rev-vdW-DF2 the change between 92 like pairs was off by 14 kJ/mol (81% of its mean size), with the right sign in 40 of the 53 changes of 10 kJ/mol or more.", "On 29, the kelvins at which a measured pressure is reached were off by 8%, 12%, 8% and 12%, in that order of methods, and the pressures by a mean 1.0, 1.6, 1.0 and 1.7 powers of ten. For the 16 metal-organics, hypothetical packings included, log10 of the calculated pressure over the measured one averaged +1.2, +1.9, +0.1 and +2.4, and 9 M(acac)3's entropies of sublimation were 12 to 20% too high, which r²SCAN+rVV10's high enthalpies offset.", "Hypothetical packings were off by 24% in 25 enthalpies and 15% in 6 temperatures, in rev-vdW-DF2. The worst temperature, ZrBr4's, was off by -44%.", "A second DFT program, our DFT code, repeated 44 early crystals' static energies on the same structures. It differed by a mean 1.5% in r²SCAN+rVV10, but was always lower in rev-vdW-DF2: by 4 to 7% for compounds with carbon, and by up to 18% for halides.", "In small crystals, 680 eV (six tested) or finer grids (five) moved the static energies by 0.6% at most. Another 3 Å on the least vacuum and the mesh's least repeat (eleven) moved them by up to 0.3%, or 2% in SbI3. A larger cell for the vibrations moved six crystals' entropies by up to 1.6%, and their lowest optical modes by up to 7%, but in 39 whose first cell had forces of over 0.04 eV/Å it moved the entropy by up to 6%, and in 17 of those a low mode by 10 to 58%. ", "For a random 30 early molecules of over 35 atoms, a longer search of the gas's shapes, from another seed, gained at most 0.6 kJ/mol (0.3% of the static energy). "], "spin": {"net_unpaired_electrons": "0", "about": "No other spin of the crystal's own molecule was calculated."}, "sublimation": [{"change": "In2(C10H22N2O2)(iPr)4, crystal → In2(C10H22N2O2)(iPr)4, gas", "static_energy_kJ_per_mol": {"rev-vdW-DF2": 143.9, "r²SCAN-D4": 125.1, "r²SCAN+rVV10": 147.1, "PBE0-D4": 118.7, "range": "28.4 kJ/mol, 21% of their mean size"}, "enthalpy_at_298_K_kJ_per_mol_guessed_as_2RT_less": {"rev-vdW-DF2": 138.9, "r²SCAN-D4": 120.1, "r²SCAN+rVV10": 142.2, "PBE0-D4": 113.8, "range": "28.4 kJ/mol, 22% of their mean size"}}], "parts_of_the_first_static_energy_kJ_per_mol": {"parting_the_rigid_molecules_in_rev-vdW-DF2": 154.5, "their_relaxing_in_the_gas_in_rev-vdW-DF2": -10.7, "the_D4_term_of_r²SCAN-D4": 91.0, "the_D4_term_of_PBE0-D4": 140.3}, "in_rev-vdW-DF2": {"mean_bonds_Å": {"relaxed_crystal": {"In–O": 2.17, "In–C": 2.215, "In–N": 2.327}, "gas": {"In–O": 2.157, "In–C": 2.217, "In–N": 2.354}}, "crystal": {"density_g_per_cm3": 1.471, "short_contacts_between_molecules_Å": {"C···C": 3.33, "H···H": 2.22, "C···H": 2.8}, "space_group": "P2_1/c", "hall_symbol": "-P 2ybc", "cell_Å_and_degrees": [20.69, 9.476, 14.516, 90.0, 106.489, 90.0], "fractional_sites": "In 0.8495 0.0997 0.1752; In 0.6472 0.1172 0.1148; O 0.7639 0.9757 0.0943; O 0.7297 0.2579 0.1819; N 0.7787 0.2959 0.1324; N 0.7119 0.0409 0.0180; C 0.8426 0.4221 0.2776; C 0.7511 0.5500 0.1536; C 0.8598 0.4851 0.1194; C 0.6264 0.9934 0.8611; C 0.7342 0.8522 0.9095; C 0.6460 0.8220 0.9964; C 0.9931 0.1593 0.1513; C 0.9401 0.9275 0.0844; C 0.9345 0.0758 0.3909; C 0.8458 0.8876 0.3330; C 0.5310 0.3044 0.1267; C 0.5527 0.3374 0.9658; C 0.5787 0.8909 0.2123; C 0.6731 0.0295 0.3241; C 0.7453 0.2984 0.0276; C 0.7422 0.1572 0.9761; C 0.8075 0.4399 0.1702; C 0.6802 0.9268 0.9451; C 0.9277 0.0849 0.0974; C 0.8635 0.0435 0.3271; C 0.5523 0.2327 0.0453; C 0.6478 0.9586 0.2261; H 0.8083 0.3726 0.3137; H 0.8587 0.5258 0.3104; H 0.8881 0.3559 0.2896; H 0.7129 0.5183 0.1890; H 0.7263 0.5646 0.0764; H 0.7726 0.6527 0.1825; H 0.8949 0.3985 0.1172; H 0.8895 0.5735 0.1595; H 0.8369 0.5227 0.0455; H 0.5950 0.9086 0.8191; H 0.5929 0.0640 0.8868; H 0.6480 0.0525 0.8115; H 0.7615 0.9264 0.8759; H 0.7101 0.7732 0.8550; H 0.7708 0.7989 0.9694; H 0.6006 0.8689 0.0099; H 0.6809 0.7886 0.0649; H 0.6293 0.7287 0.9507; H 0.0324 0.1465 0.1136; H 0.0137 0.1151 0.2242; H 0.9864 0.2737 0.1594; H 0.9794 0.9113 0.0472; H 0.8941 0.8724 0.0425; H 0.9580 0.8731 0.1546; H 0.9400 0.0452 0.4664; H 0.9478 0.1886 0.3912; H 0.9731 0.0160 0.3680; H 0.8517 0.8547 0.4084; H 0.8796 0.8188 0.3060; H 0.7937 0.8640 0.2909; H 0.4812 0.3562 0.0999; H 0.5671 0.3879 0.1611; H 0.5276 0.2298 0.1836; H 0.5024 0.3863 0.9361; H 0.5664 0.2883 0.9051; H 0.5884 0.4249 0.9928; H 0.5796 0.8138 0.2700; H 0.5609 0.8340 0.1435; H 0.5399 0.9700 0.2148; H 0.6384 0.1138 0.3327; H 0.7231 0.0776 0.3341; H 0.6770 0.9541 0.3840; H 0.7731 0.3703 0.9931; H 0.6942 0.3424 0.0163; H 0.7121 0.1759 0.9015; H 0.7929 0.1232 0.9743; H 0.9074 0.1345 0.0259; H 0.8267 0.1096 0.3497; H 0.5163 0.1467 0.0150; H 0.6844 0.8779 0.2183"}, "gas": {"In2(C10H22N2O2)(iPr)4": {"search": "The learned potential OrbMol-v2 relaxed 56 shaken starts, with any groups turned, and no other isomer tried. DFT relaxed the shape that it has in the crystal's start, and the potential's lowest. The first ended lower, by 5.0 kJ/mol.", "ligand_atoms_at_bonding_distance": "In has 2 C and 1 N and 1 O (×2)", "dipole_D": 4.04, "structure_Å": "In 0.483 -0.985 1.757; In -0.908 0.646 -1.763; O 0.726 -1.365 -0.358; O -0.973 1.135 0.332; N 0.218 1.269 1.126; N 1.168 -0.339 -1.261; C -1.298 1.753 2.997; C -0.420 3.653 1.614; C 1.106 2.385 3.176; C 2.231 0.021 -3.486; C 3.134 -1.761 -1.940; C 0.893 -2.031 -3.024; C 2.283 -1.327 4.290; C 3.275 -2.298 2.187; C -1.671 -2.231 3.664; C -1.654 -3.144 1.307; C -2.117 3.177 -2.969; C 0.382 3.435 -2.802; C -2.996 -1.034 -3.378; C -3.622 -0.561 -0.977; C 1.331 1.704 0.249; C 2.051 0.590 -0.516; C -0.089 2.285 2.222; C 1.879 -1.026 -2.423; C 2.457 -1.150 2.779; C -1.468 -1.905 2.185; C -0.764 2.462 -3.059; C -2.483 -0.884 -1.946; H -2.158 1.616 2.330; H -1.564 2.463 3.794; H -1.067 0.785 3.473; H -1.220 3.549 0.867; H 0.457 4.118 1.138; H -0.765 4.334 2.407; H 1.423 1.393 3.530; H 0.809 2.976 4.055; H 1.976 2.889 2.728; H 2.600 -0.496 -4.385; H 1.348 0.611 -3.778; H 3.023 0.714 -3.165; H 3.907 -1.069 -1.572; H 3.570 -2.329 -2.775; H 2.870 -2.464 -1.138; H -0.004 -1.523 -3.416; H 0.576 -2.763 -2.271; H 1.374 -2.556 -3.863; H 3.264 -1.388 4.802; H 1.742 -2.259 4.524; H 1.722 -0.501 4.758; H 4.265 -2.380 2.679; H 3.451 -2.178 1.107; H 2.769 -3.269 2.328; H -2.677 -2.663 3.838; H -1.581 -1.345 4.314; H -0.939 -2.976 4.021; H -2.673 -3.563 1.427; H -0.946 -3.945 1.584; H -1.503 -2.923 0.240; H -2.155 4.051 -3.650; H -2.303 3.558 -1.950; H -2.960 2.518 -3.234; H 0.378 4.256 -3.546; H 1.374 2.957 -2.854; H 0.290 3.914 -1.812; H -3.779 -1.816 -3.439; H -2.202 -1.316 -4.089; H -3.452 -0.099 -3.748; H -4.138 0.375 -1.257; H -3.266 -0.444 0.058; H -4.387 -1.362 -0.984; H 2.101 2.196 0.862; H 0.930 2.454 -0.453; H 2.724 1.098 -1.225; H 2.676 -0.014 0.166; H 2.984 -0.197 2.586; H -2.190 -1.130 1.875; H -0.653 2.045 -4.077; H -1.992 -1.819 -1.630"}}}, "doubts": ["In is larger than Ga, and has few and small ligands here, so the real compound may well form bridges, and be far less volatile."], "run_times": ["r²SCAN single point on a molecule, to choose its spin, in VASP (78 atoms): 60 s on 32 vCPUs (AMD EPYC).", "rev-vdW-DF2 relaxation of a crystal and its cell in VASP (312 atoms): 5,531 s on 32 vCPUs (Intel Xeon).", "single points on a crystal, up to r²SCAN+rVV10, in VASP (312 atoms): 1,487 s on 32 vCPUs (AMD EPYC).", "single points on a crystal, up to PBE0, in VASP (312 atoms): 5,756 s on 32 vCPUs (AMD EPYC).", "rev-vdW-DF2 single point on a molecule in its crystal's shape, in VASP (78 atoms): 142 s on 32 vCPUs (AMD EPYC).", "a search of a molecule's shapes, with the learned potential OrbMol-v2 (78 atoms): 371 s on 8 vCPUs (AMD EPYC).", "rev-vdW-DF2 relaxation of a molecule in VASP, 2 runs (78 atoms): 610 to 1,032 s each on 32 vCPUs (AMD EPYC).", "single points on a molecule, up to r²SCAN+rVV10, in VASP (78 atoms): 505 s on 32 vCPUs (Intel Xeon).", "single points on a molecule, up to PBE0, in VASP (78 atoms): 915 s on 32 vCPUs (AMD EPYC)."]}